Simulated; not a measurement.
{"formula": "Ti6IrPt", "space_group": "Pm-3", "property": "optical response and colour of a metal", "method": {"name": "r²SCAN", "program": "dft", "known_error": "In our tests on 21 metals, its reflectance near 633 nm missed the measured one by 4 percentage points in the median, but by 19 to 28 in copper, TiN and AuAl₂, and in an earlier test by 38 in VN."}, "notes": ["The spectrum is that of independent particles, without local fields or spin–orbit coupling. The free electrons' damping isn't calculated, but taken as 0.1 eV. The transitions between bands are smeared by 0.1 eV, and their lifetimes, which would smooth peaks and dips, are left out.", "A reflectance is a flat surface's at normal incidence, and the colour is that of its mirror reflection in daylight. They and ε are means over polarisations. The film is free-standing and has that mean ε, and the sunlight is AM1.5G. The sphere is far smaller than the wavelength, and a value for a range is a mean over photon energy. The dip is the lowest clear local minimum from 390 to 750 nm, and its place is only rough.", "These are the figures of the magnetic order that is given, and can change much with that order. The plasma energy and colour can be far off if the moments are false. Its magnetic order, with its orbitals, has less symmetry than the structure, and so adds to any difference between polarisations. Domains, or warmth, would average that part out.", "The lowest plasmon is taken as the first energy at which ε₁ rises through zero with an ε₂ under 2, or under 5 if that zero is sharp. The strongest peak of energy loss can lie far higher. Over 8 eV ε₁ often grazes zero, so the plasmon can be many eV wide, and another zero could have counted. Its energy hasn't been tested against measurement."], "caution": "The crystal's structure or ground state is in some doubt; see the notes after the results.", "values": {"unscreened_plasma_energy_of_free_electrons_eV": 3.22, "lowest_plasmon_eV": 13.49, "interband_onset_eV": null, "reflectance_percent": {"450 nm": 51, "550 nm": 63, "633 nm": 65, "650 nm": 65}, "permittivity_at_633_nm": {"ε1": -8.5, "ε2": 29}, "dip_in_reflectance": {"wavelength_nm": 400, "reflectance_percent": 41}, "interband_ε2": {"0.5 eV": 94, "0.75 eV": 61, "1 eV": 41, "1.25 eV": 40, "1.5 eV": 41, "2 eV": 27, "3 eV": 11, "5 eV": 9.4}, "plasmonic_quality_−ε1/ε2_at_633_nm": 0.3, "colour_CIELAB": {"L*": 83, "a*": -2, "b*": 11, "C*": 11}, "sunlight_absorbed_by_an_opaque_piece_percent": 38, "daylight_through_a_10_nm_film_percent": 20, "absorption_of_a_small_sphere_in_water_um2_per_um3": {"400 to 700 nm": 17, "700 to 1350 nm": 3.5}, "mean_interband_ε2_from_800_to_2500_nm": 52}, "structure": {"cell": {"a": 5.018}, "sites": [["Ti", "6f", 0.2488, 0, 0.5], ["Ir", "1a", 0, 0, 0], ["Pt", "1b", 0.5, 0.5, 0.5]], "relaxed_in": "r²SCAN", "starting_structure": "a calculated one from the Open Quantum Materials Database"}, "ground_state": {"method": "r²SCAN", "program": "dft", "energy_above_hull_meV_per_atom": 0, "magnetic_order": "ferrimagnetic"}, "notes_on_the_results": {"notes": ["The mean ε₁ first rises through zero at 1.06 eV, but with an ε₂ of 39 that is too damped to count as a plasmon. The lowest zero that is sharp, or has little loss, is the plasmon at 13.49 eV.", "Up to 8 eV, the mean ε₂ of the transitions between bands has a local peak of 19 at 4.1 eV. It is already over 1 at 0.3 eV, the lowest energy that is looked at, so no onset is given. A clear window, in which it stays under 1 just above the plasmon, is looked for only where the plasmon lies under 5 eV.", "Between 0.5 and 5 eV, a small sphere of it in water absorbs with its most prominent peak at 2.84 eV, where its cross-section for each volume is 28 μm² per μm³ and ε is −1.9 + 9.9i for the polarisation that absorbs most. By 5 eV that cross-section has risen further, to 56. The sphere's plasmon needs ε₁ near −3.5 and a small ε₂.", "From 1.40 eV to 1.53 eV, ε₁ is negative for one polarisation and positive for another, and that is the widest of several such stretches. But to count as hyperbolic it has to be larger in size than ε₂ in both, and no such range is 0.05 eV wide. Within that stretch it comes nearest at 1.45 eV, where ε is −3.6 + 45i along c and 3.1 + 42i along a.", "The remaining notes are on the crystal's structure and ground state.", "DFT often gives a metal weak moments that the real one lacks, so this one's may not be real."]}, "run_times": {"this_property": ["r²SCAN single point with independent-particle optics (8 atoms, 686 k-points, 79 empty bands, k·p interpolation between the k-points, spin-polarised): 11 min on 16 vCPUs (AMD EPYC)."]}}